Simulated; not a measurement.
{"formula": "CsThReN4", "space_group": "P2_1/m", "property": "relaxed structure and formation energy", "method": {"name": "r²SCAN", "program": "our DFT code", "known_error": "On compounds other than oxides and halides in our tests, it missed measured formation enthalpies by 0.06 eV per atom and volumes by 1.6% on average. Its competing phases and elements may have used any of our builds. Put on one zero, their energies agreed within 0.13 meV per atom in nine of ten, but about one magnetic run in fifty ended in another state."}, "notes": ["A learned potential took the relaxation's first steps, and DFT finished it. No distortion of lower symmetry was looked for, except any that an order of spins or orbitals brings, so the crystal may be unstable against one.", "The values with spin–orbit coupling rest on a further run, with no atom moved. All the others leave it out. In our tests on ThN and ThTe, the coupling raised the formation energy by 0.01 eV per atom in our DFT code, but by 0.06 and 0.03 in VASP.", "The hull is built from a list of measured and predicted phases of these elements, in the same method. Most of those were relaxed by a learned potential and then loosely by DFT, which in a few left the potential's cell as it was.", "In our tests the cohesive energies of 22 transition metals missed by 0.4 eV per atom on average, and a compound carries its elements' errors in proportion.", "In our tests the cohesive energies of Th to Cm missed by up to 1 eV per atom.", "A label such as N1 counts that element's sites, in the structure's order.", "The formation energy is relative to bcc Cs, fcc Th, hcp Re and N₂ molecules.", "Our list of phases has no other structure of this formula, so none was compared.", "Thorium has no stable isotope, so this crystal is radioactive.", "The gap in r²SCAN is typically 20 to 30% too narrow, by our tests."], "values": {"formation_energy_eV_per_atom": -0.916, "energy_above_hull_meV_per_atom": 0, "cohesive_energy_eV_per_atom": 5.68, "band_gap_eV": 2.69, "gap_is_direct": false, "least_direct_gap_eV": 2.77, "density_g_per_cm3": 6.69, "volume_Å3_per_atom": 21.52, "magnetic_order": "none", "formation_energy_with_spin_orbit_eV_per_atom": -0.906, "band_gap_with_spin_orbit_eV": 2.69, "least_direct_gap_with_spin_orbit_eV": 2.76, "dimensions_of_bonding": 3, "is_polar": false, "nearest_neighbours_Å": {"Re–N": 1.78, "Th–N": 2.39, "Cs–N": 3.11}, "neighbours": {"Cs": "8 N at 3.11 to 3.78 Å [1 more N at 4.44 Å]", "Th": "6 N at 2.39 to 2.57 Å, 4 Re (1 at 3.18, 1 at 3.23 and 2 at 3.48 Å) and 2 Th at 4.00 Å [2 more N at 3.34 Å]", "Re": "4 N (1 at 1.78, 1 at 1.80 and 2 at 1.83 Å) and 4 Th (1 at 3.18, 1 at 3.23 and 2 at 3.48 Å) [ReN₄ tetrahedron, angles 101 to 118°]", "N1": "1 Re at 1.80 Å, 1 Th at 2.44 Å and 3 Cs (2 at 3.30 and 1 at 3.38 Å)", "N2": "1 Re at 1.78 Å, 1 Th at 2.49 Å and 1 Cs at 3.11 Å", "N3": "1 Re at 1.83 Å, 2 Th at 2.39 and 2.57 Å and 2 Cs at 3.35 and 3.78 Å"}, "shortest_distances_of_other_pairs_Å": {"Cs–Re": 3.87}, "lowest_mixture_of_other_formulas": [{"formula": "Cs2ReN3", "space_group": "Cmce", "share_of_atoms": 0.429, "formation_energy_eV_per_atom": -0.484, "structure_is_by_analogy": true}, {"formula": "Th3ReN6", "space_group": "Cmc2_1", "share_of_atoms": 0.357, "formation_energy_eV_per_atom": -1.466, "structure_is_from": "Alexandria"}, {"formula": "ThReN3", "space_group": "Ima2", "share_of_atoms": 0.179, "formation_energy_eV_per_atom": -1.027, "structure_is_from": "Alexandria"}, {"formula": "N2", "space_group": "Pa-3", "share_of_atoms": 0.036, "formation_energy_eV_per_atom": -0.016, "structure_is_from": "the Materials Project"}], "energy_above_that_mixture_meV_per_atom": -1}, "structure": {"cell": {"a": 6.244, "b": 6.026, "c": 8.329, "beta": 105.99}, "sites": [["Cs", "2e", 0.2208, 0.25, 0.4299], ["Th", "2e", 0.2817, 0.25, 0.9447], ["Re", "2e", 0.7529, 0.25, 0.8555], ["N", "2e", 0.934, 0.25, 0.7205], ["N", "2e", 0.9497, 0.25, 0.0555], ["N", "4f", 0.4382, 0.5157, 0.158]], "relaxed_in": "r²SCAN", "before_relaxation": {"source": "a calculated one from the Alexandria database", "space_group": "P2_1/m", "cell": {"a": 6.278, "b": 6.121, "c": 8.406, "beta": 105.43}, "sites": [["Cs", "2e", 0.215, 0.25, 0.4245], ["Th", "2e", 0.2867, 0.25, 0.9459], ["Re", "2e", 0.7594, 0.25, 0.8583], ["N", "2e", 0.9432, 0.25, 0.723], ["N", "2e", 0.9571, 0.25, 0.057], ["N", "4f", 0.4339, 0.5172, 0.1541]]}}, "notes_on_the_results": {"notes": ["Through its 6 N, Th shares edges with 2 Th and 2 Re, and corners with 2 Re. Through its 4 N, Re shares edges with 2 Th, and corners with 2 Th. That count leaves out Cs.", "No moments survive from a start with parallel spins.", "The band gap is indirect, from a point near k = (0.22, 0, 0.25) to the zone-boundary point k = (0.5, 0, 0). The least direct gap lies at a point near k = (0.44, 0, 0.02). Here k is in the reciprocal axes of the conventional cell."]}, "run_times": {"relaxation_and_ground_state": ["The learned potential PET-MAD, first guess at the structure, which DFT may not use (14 atoms): 17 s on 4 vCPUs (AMD EPYC).", "Our DFT code, r²SCAN single point, 3 runs (14 atoms): from 14 s (24 k-points) to 44 s (120 k-points) on 4 vCPUs (Intel Xeon), summing to 91 s.", "Our DFT code, r²SCAN relaxation (14 atoms, 36 k-points, 8 steps): 7 s on 16 vCPUs (AMD EPYC).", "Our DFT code, r²SCAN single point with band energies (14 atoms, 36 k-points, bands at 94 k-points): 15 s on 16 vCPUs (Intel Xeon).", "Our DFT code, r²SCAN single point with band energies, 2 runs (14 atoms, 36 k-points): 31 s (bands at 29 k-points) and 33 s (bands at 35 k-points) on 4 vCPUs (Intel Xeon).", "Our DFT code, r²SCAN+SOC single point with band energies (14 atoms, 24 k-points, bands at 15 k-points): 22 s on 16 vCPUs (Intel Xeon).", "Together these used 23 vCPU-minutes."]}}